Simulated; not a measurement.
{"formula": "Tm2Ti2O7", "space_group": "Fd-3m", "property": "point defect", "of": {"defect": "Ti on Tm's site"}, "method": {"name": "DD-RSH-CAM supercell at one k-point, with the atoms held where r²SCAN left them after a search in PBEsol, and corrected for its size", "program": "Our DFT code for the hybrid's energies, with VASP 6.6.1 for the search and the defect's orbitals, our DFT code for the band gap and the permittivities, and pydefect 0.10.1 for the correction", "known_error": "This sort of defect wasn't checked systematically, but donors' levels deeper than 0.1 eV were 0.4 eV from measured ones on average, and anion vacancies' 0.2 eV. Those checks against measurement, and any on this hybrid's levels in the notes, took its energies from VASP, and weren't repeated with our DFT code's, which are used here."}, "notes": ["Charges from +1 to −3 were calculated, in a supercell of 88 atoms whose images lie 10.0 Å apart. There, at one mean-value k-point, away from Γ, VASP relaxed 19 defect structures with PBEsol, and then, with r²SCAN, the best at each charge that the defect held. A relaxation stops, often at its first step in the second functional, once it is predicted to gain under 4 meV more in the first or 8 meV in the second, and that gain is counted. One that runs out of steps may have up to 50 meV left. The size correction (after Kumagai and Oba) uses a static permittivity of over 200.", "Where Ti has a partly filled d or f shell, its levels are less sure, since its structures and spins come from semilocal functionals, and a hybrid too can misplace such a shell.", "Each charge's spin was chosen at a k-point that splits degenerate levels, and in PBEsol unless another came close there, so a higher one may be the true one. Only the nearest neighbours are listed, so longer bonds may be left out.", "The remaining notes are on the crystal's structure and ground state.", "A real form can lie above another if it is made at high pressure or temperature. DFT can also misrank two forms, as r²SCAN puts rutile above anatase, and hcp Co above bcc.", "Tm is calculated as trivalent, with its 4f electrons held in the core, so their moment and levels are left out. Its PAW file is pslibrary's, regenerated with an added f projector that was set by agreement with VASP.", "Tm's empty 4f level may really lie below the conduction band, and narrow the gap.", "The gap in r²SCAN is usually too narrow, unless a real 4f level lies inside it."], "caution": "Some of these results are doubtful; see the notes after them.", "structure": {"origin_choice": 2, "cell": {"a": 9.996}, "sites": [["Tm", "16c", 0, 0, 0], ["Ti", "16d", 0.5, 0.5, 0.5], ["O", "8a", 0.125, 0.125, 0.125], ["O", "48f", 0.4176, 0.125, 0.125]], "relaxed_in": "r²SCAN", "starting_structure": "a calculated one from the Materials Project"}, "values": {"host_band_gap_eV": 5.45, "stable_charges": null, "transition_levels": [{"charges": "+1/0", "above_valence_band_eV": 3.8, "below_conduction_band_eV": 1.65}, {"charges": "0/-3", "above_valence_band_eV": null, "below_conduction_band_eV": null}]}, "ground_state": {"method": "r²SCAN", "program": "our DFT code", "energy_above_hull_meV_per_atom": 16, "magnetic_order_without_4f_moments": "none"}, "notes_on_the_results": {"notes": ["VASP then ran DD-RSH-CAM on five of the defect's structures and on the perfect cell, with the atoms held. Those are the states that were stable in r²SCAN or might become so, with any other spin that lay lowest in PBEsol but that neither of the two could hold, and the hybrid hasn't tested any other charge. The valence-band top is the perfect cell's highest level, moved by r²SCAN's step from its k-point to the true top, and the gap of 5.5 eV is DD-RSH-CAM's by our DFT code. The 4f electrons of Tm are held in the core, so any band edge, level or trapping that they would bring is left out. DD-RSH-CAM's share of exact exchange falls from 100% at short range to 19% at long range, which is the inverse of the crystal's electronic permittivity, and is half way between at 0.3 Å. Where a band edge is made of d levels whose shell isn't full, DD-RSH-CAM's gap can be far too wide: by 1 to 3 eV in the monoxides from MnO to NiO (Liu et al., 2020, J. Phys.: Condens. Matter 32, 015502). In our tests it is 0.7 eV too wide in TiO₂, whose shell is empty, and in LiCoO₂, whose cobalt has no moment, it is 6.5 eV where HSE06 gives 4.2. Our DFT code then ran each of VASP's DD-RSH-CAM supercells again, with its own PAW files, starting from VASP's spins, and sought no other spin. The hybrid's energies and forces, the potentials for its size corrections and the perfect cell's levels are all our DFT code's. VASP's runs give only the shapes and heights of the defect's orbitals, which decide whether a state counts, and the atoms' shares of the spin.", "As the Fermi level rises through the gap, the defect's charge seems to go from +1 to 0, then −3. (+1/0) lies 3.80 eV above the valence-band top and 1.65 eV below the conduction-band bottom. (0/−3) isn't settled: at a charge of −2, its hole might trap itself in so polar a crystal, and no distortion that would trap it was calculated. Whatever that state's energy, the charges −1 and −3 cross 4.83 eV above the valence-band top and 0.62 eV below the conduction-band bottom. The charge of 0 may not be stable at all, since the state at a charge of −2 may lie lower.", "Counting from the valence-band top, the study from r²SCAN's energies, in HSE06's gap of 4.4 eV, has (+1/0) at 3.44 eV; (0/−3) unsettled at 3.65 eV. That puts (+1/0) 0.97 eV below HSE06's conduction-band bottom. That study's energy at a charge of 0 isn't plain r²SCAN's, whose self-interaction tends to spread a carrier. The trapped electron's energy is taken from its orbital, as calculated in the same structure without that carrier.", "At a charge of +1, it has 5 O at 1.85 to 1.98 Å, where Tm had 8 O at 2.16 to 2.43 Å (of which 3 O are now 3.08 to 3.41 Å away), and lies 0.7 Å off the site. At a charge of 0, with one unpaired electron and 96% of the atoms' spin on one Ti, it has 5 O at 1.93 to 2.11 Å, where Tm had 8 O at 2.16 to 2.43 Å (of which 3 O are now 3.00 to 3.30 Å away), and lies 0.6 Å off the site. At a charge of −3, it has 5 O at 1.81 to 1.98 Å, where Tm had 8 O at 2.16 to 2.43 Å (of which 3 O are now 3.10 to 3.38 Å away), and lies 0.8 Å off the site.", "At a charge of −3, DD-RSH-CAM leaves a force of 1.4 eV/Å, net of any in the perfect cell, on an atom, so that state might gain up to some tenths of an eV by relaxing. With self-interaction taken out, the study in r²SCAN traps an electron 0.97 eV from the conduction-band bottom, at a charge of 0. Methods can differ by half an eV or more on such a carrier, even on one structure.", "These further numbers aren't settled. By DD-RSH-CAM's own states, at +1, 0, −1 and −3, (0/−3) lies 0.31 eV below the conduction-band bottom.", "The remaining notes are on the crystal's structure and ground state.", "The crystal lies 16 meV per atom above another structure of this formula, one from the Materials Project in space group P2_1."]}, "run_times": {"this_property": ["Our DFT code, r²SCAN DFPT permittivity and Born charges with their ground state (22 atoms, 4×4×4 k-mesh, 6×6×6 k-mesh for the field's response in a reduced basis): 2.2 min on 16 vCPUs (AMD EPYC).", "Our DFT code, RPA@r²SCAN dielectric matrix at one q-point with its ground state (22 atoms, 4 k-points, 1,042 empty bands, 150 eV screening cutoff): 22 s on 16 vCPUs (Intel Xeon).", "Our DFT code, DD-RSH-CAM single point (22 atoms, 3×3×3 k-mesh): 32 s on 16 vCPUs (Intel Xeon).", "Our DFT code, DD-RSH-CAM's screened stand-in single point with band energies (22 atoms, 3×3×3 k-mesh, bands at 1 k-point): 44 s on 16 vCPUs (Intel Xeon).", "Our DFT code, r²SCAN single point (22 atoms, 4×4×4 k-mesh): 8 s on 4 vCPUs (AMD EPYC).", "Our DFT code, HSE06 single point with band energies (22 atoms, 3×3×3 k-mesh, bands at 1 k-point): 32 s on 16 vCPUs (AMD EPYC).", "Our DFT code, r²SCAN single point with band energies (22 atoms, 4×4×4 k-mesh, bands at 4 k-points): 5 s on 4 vCPUs (AMD EPYC).", "Our DFT code, r²SCAN DFPT Γ-point phonons, permittivity and Born charges with their ground state (22 atoms, 4×4×4 k-mesh, 6×6×6 k-mesh for the field's response in a reduced basis): 6.0 min on 16 vCPUs (AMD EPYC).", "pydefect, finite-size charge corrections, 29 runs: 2 to 4 s each on 4 vCPUs, summing to 77 s.", "pydefect, finite-size charge corrections, 3 runs: 2 to 3 s each on 16 vCPUs (AMD EPYC), summing to 8 s.", "Our DFT code, DD-RSH-CAM single point of a supercell, 6 runs (88 atoms, 1 k-point): from 5.1 min to 46 min (spin-polarised) on 4 vCPUs (Intel Xeon), summing to 2.0 h.", "Its runs, timed or not, include those on the perfect crystal, and the semilocal search for the defect's structures."]}}